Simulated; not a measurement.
{"film": "amorphous Ga–Zn oxide (Ga:Zn = 5:1)", "defect": "one added H", "method": "Plane-wave PAW DFT in VASP 6.6.1, with the potentials In_d, Ga_d_GW, Zn, O and H, at 450 eV, in a periodic amorphous cell of about 72 metal atoms, made self-consistent at the one k-point (¼, ¼, ¼). Each run begins with a rough one in PBEsol, which in a charged cell gives a BRMIX warning, as it starts from neutral atoms. Every run is a single point at a structure that r²SCAN relaxed in our DFT code, in a cell that a learned potential had quenched. A defect's structure is a minimum from a search about one site. It needn't be the lowest there, nor its charge the stable one. The cell has one defect for about 100 O, and a uniform background cancels any charge. Its O are matched to the perfect film's by the least movement, which also names any vacant site, and a distance from the defect is from the nearest of that site and its H. r²SCAN and LAK are meta-GGAs, and HSE06 is a screened hybrid. A quadrupole coupling, as NMR sees it, is C_Q = eQV_zz/h, where V_zz is the largest principal value in size of the electric field gradient at the nucleus, with the atoms at rest and no spin. η is that tensor's asymmetry, from 0 to 1, and near 1 the sign of C_Q means little. Q is 2.85783 for ²H, −25.58 for ¹⁷O, 772 for ¹¹⁵In, 107 for ⁷¹Ga and 122 for ⁶⁷Zn, in mb (Pyykkö, Mol. Phys. 116, 1328, 2018), the last good to 8%. The cores are frozen, so their polarisation is left out. The atoms described are any H, any hydroxyl's O, the nearest metal to any H on metal and, where electrons are trapped, the nearby metal or pair of metals whose spheres gain most s electrons in r²SCAN. Beside an H, those must also match the metals that hold the electrons in our DFT code. If that leaves no O or no metal, the most changed one is added, which is that within 4 Å whose 1s level the defect moves most, up or down. In, Ga and Zn count as bonded to O within 2.65, 2.35 and 2.5 Å, and to H within 2.45, 2.2 and 2.25, and H to O within 1.3.", "film's_making": "The film is modelled by 8 cubic, periodic and stoichiometric cells of 174 atoms, with no surface and no hydrogen of their own. A learned potential cooled each from a melt, at 10 K/ps from 1,900 to 700 K, at no pressure. r²SCAN relaxed the cells to zero pressure, though a cube keeps a shear stress of about 1 GPa, and aged them: it put a vacancy (neutral, and +2) or a proton at each O, or a hydride beside each metal atom, relaxed, undid that and relaxed again, and kept any form that was over 0.04 eV lower with no O–O or metal–metal bond. A wider search can still find lower ones. A sputtered or ALD film isn't made so, and its structure may differ.", "known_errors": "Against PySCF's r²SCAN with all electrons in 11 small molecules, the gradients at In, Ga and Zn were on average 10 to 12% too small with the usual potentials, and 2 to 4% with semicore ones, which free the next s and p shells. With either they were about 4% too small at O, and 3% too large at H. In four cells of amorphous InGaZnO₄, semicore potentials raised In's by 10%, Ga's by 9% and Zn's by 4%. No value here is corrected for that. In five defects' cells with the usual potentials, a cutoff of 600 eV or four k-points moved an element's in r²SCAN by under 1% on average. No larger cell was tried, and no second code has repeated a film.", "lab_check": "Against seven measured couplings of Zn, Ga and O in crystalline oxides and hydroxides, r²SCAN's median miss was 20%, which misses our bar of 15%, LAK's 20% and HSE06's 18%. r²SCAN's were 20 to 26% too small at three Ga, 43% at the one Zn, and up to 17% too large at three O. With semicore potentials, which we tried afterwards, its median miss was 18%. We found none at In or H, or in a film.", "series": "Quadrupole couplings: added H atoms in amorphous Ga–Zn oxide (Ga:Zn = 5:1)", "cell": {"name": "cell 2, site 108", "atoms_with_no_defect": "Ga60 Zn12 O102", "side_Å": 12.89, "film's_density_g/cm³": 5.2}, "charge": "−1", "hydrogen_is": "H on metal", "atoms_within_4_Å_of_the_defect_or_described_below,_by_their_numbers_in_this_cell,_xyz_in_Å": "H 174: 0.00 0.00 0.00; Ga 41: -0.46 0.07 -1.47; Ga 47: -0.67 1.56 1.12; O 108: 1.16 1.57 1.39; O 126: -2.30 0.70 0.79; O 138: 0.77 1.04 -2.46; O 104: 2.68 -0.63 -0.76; O 102: -0.85 -1.55 -2.27; O 133: -2.17 0.75 -1.98; O 74: -1.16 2.83 -0.14; O 140: -2.12 -2.27 0.39; Ga 27: 2.52 0.66 -1.94; Zn 64: -0.82 -3.03 -0.97; O 107: 1.52 -2.09 2.22; Ga 36: -2.92 1.98 -0.49; O 169: 0.83 -3.51 -0.13; Ga 8: 2.68 2.43 0.70; O 118: 0.13 0.22 3.68; Ga 20: 1.85 1.08 3.10; O 88: -1.16 2.40 2.72; O 154: 2.96 2.30 -1.08", "about_this_form": ["This form came from a search for H on metal, which usually isn't the lowest at this charge: in r²SCAN a hydroxyl beside a metal–metal bond is often lower.", "The film doesn't go back once this defect is undone, so its changes include a lasting rearrangement."], "nuclei": [{"nucleus": "²H of atom 174", "is": "an H on metal", "neighbours_(and_how_many_O_each_metal_has)": "Ga at 1.55 Å (3 O), Ga at 2.04 Å (4 O); nearest O at 2.40 and 2.53 Å", "C_Q_MHz": {"r²SCAN": 0.08, "LAK": 0.083, "HSE06": 0.081}, "η": {"r²SCAN": 0.24, "LAK": 0.24, "HSE06": 0.26}}, {"nucleus": "¹⁷O of atom 126", "is": "the most changed O within 4 Å", "neighbours_(and_how_many_O_each_metal_has)": "Ga at 1.88 Å (4 O), Ga at 1.91 Å (6 O), Zn at 1.94 Å (4 O)", "from_the_defect_Å": 2.53, "in_the_perfect_film": "Ga at 1.83 Å (4 O), Ga at 1.87 Å (4 O), Ga at 1.95 Å (5 O)", "moved_from_there_Å": 1.0, "in_the_perfect_film_in_r²SCAN": {"C_Q_MHz": 4.41, "η": 0.48}, "C_Q_MHz": {"r²SCAN": 5.93, "LAK": 5.64, "HSE06": 6.01}, "η": {"r²SCAN": 0.33, "LAK": 0.33, "HSE06": 0.32}}, {"nucleus": "⁷¹Ga of atom 41", "is": "the nearest metal to an H on metal", "neighbours": "O at 1.85, 1.85 and 1.91 Å; H at 1.55 Å; nearest metal Ga at 2.73 Å", "from_the_defect_Å": 1.55, "in_the_perfect_film": "O at 1.81, 1.83, 1.87 and 1.89 Å; nearest metal Ga at 2.71 Å", "moved_from_there_Å": 0.34, "in_the_perfect_film_in_r²SCAN": {"C_Q_MHz": 30.4, "η": 0.34}, "C_Q_MHz": {"r²SCAN": -25.1, "LAK": -24.9, "HSE06": -25.7}, "η": {"r²SCAN": 0.96, "LAK": 0.96, "HSE06": 0.94}}], "other_atoms_within_4_Å": {"columns": "the atom (and its neighbours), its distance from the defect in Å, C_Q in MHz in the perfect film in r²SCAN, the same here in r²SCAN, LAK and HSE06, and η here in r²SCAN", "rows": ["Ga 47 (4 O and 1 H, was 4 O) 2.04 14.2 -19.5 -19.7 -20.4 0.68", "O 108 (Ga3) 2.40 5.15 5.98 5.60 6.19 0.24", "O 138 (Ga2Zn) 2.78 5.61 4.89 4.59 5.06 0.26", "O 104 (Ga2) 2.85 -5.08 -5.10 -4.75 -5.30 0.79", "O 102 (Ga2Zn) 2.88 5.44 4.38 4.11 4.53 0.45", "O 133 (Ga4) 3.04 2.22 2.98 2.85 3.08 0.47", "O 74 (Ga3) 3.07 4.88 4.22 3.96 4.38 0.59", "O 140 (Ga2Zn) 3.13 4.19 4.71 4.48 4.79 0.63", "Ga 27 (4 O) 3.25 -20.5 -24.6 -24.5 -25.9 0.41", "Zn 64 (4 O) 3.28 -16.3 -13.7 -13.9 -14.1 0.44", "O 107 (Ga3) 3.40 4.59 3.93 3.65 4.09 0.43", "Ga 36 (6 O, was 5 O) 3.56 11.0 18.5 18.9 19.1 0.71", "O 169 (Ga2Zn) 3.61 5.63 5.57 5.16 5.74 0.40", "Ga 8 (4 O) 3.68 -24.7 22.2 22.2 23.2 0.72", "O 118 (Ga3) 3.68 5.67 5.33 4.93 5.57 0.38", "Ga 20 (5 O) 3.77 -17.2 12.2 12.2 12.6 0.91", "O 88 (Ga3) 3.80 4.39 4.45 4.15 4.64 0.66", "O 154 (Ga2Zn) 3.90 5.12 4.48 4.12 4.67 0.69"]}, "run_times": ["r²SCAN ground state, with core levels and field gradients, in VASP, 2 runs (174 to 175 atoms): 493 to 763 s each on 16 vCPUs (AMD EPYC, Intel Xeon).", "LAK ground state, with core levels and field gradients, in VASP (175 atoms): 818 s on 16 vCPUs (AMD EPYC).", "HSE06 ground state, with core levels and field gradients, in VASP (175 atoms): 3,558 s on 16 vCPUs (AMD EPYC)."]}